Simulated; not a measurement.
{"property": "core-level binding energies and their shifts (XPS)", "surface": "bare C54-TiSi₂(001)", "species": "EtSH (ethanethiol), adsorbed whole. Its S is bonded to 1 Ti of the surface.", "structure_from": "r²SCAN+rVV10 in our DFT code relaxed it, after a search with a learned potential. It's the lowest structure found in which the adsorbate stays whole, and its reactions, which may lead lower, weren't searched for. In that functional it lies at -1.21 eV from the clean slab and the free adsorbate.", "series": ["Core levels after adsorption of H2S and the thiols, RSH, on bare C54-TiSi₂(001), changing the group R", "Core levels after adsorption of ethyl compounds, EtX, on bare C54-TiSi₂(001), changing the head group X", "Core levels after adsorption of EtSH on bare silicides and aluminides, changing the compound"], "slab": "The slab was cut from the bulk crystal, with 4 atomic layers. The lowest 2 are held at the bulk's places. Here its cell has 32 Ti, 64 Si, 2 C, S and 6 H in all, on 1.57 nm², which makes 0.64 of the added species per nm². This four-layer slab takes a slight (2×1) distortion, which is calculated and not a measured one. The clean face is metastable, as a rearranged form of a slab of 96 atoms lies about 1.1 eV lower in r²SCAN+rVV10.", "definition": "A binding energy is the energy that takes one electron out of that atom's core shell, with the other electrons relaxed and the nuclei held, as in the main line of an X-ray photoelectron spectrum (XPS). It counts from the Fermi level. For a shift from a gas, the clean face's work function is added. A shift is this line less the other, so that a positive one is a higher binding energy. Its initial-state part is the change in the depth of the shell's Kohn–Sham level without a hole, and its final-state part is the rest, which is negative where the hole is better screened. Satellites, multiplets and vibrations are left out.", "method": "Plane-wave PAW DFT in VASP 6.6.1, in r²SCAN, RPBE and PBEsol, all on that one structure, with a cutoff of 450 eV, real-space projectors, Gaussian smearing of 0.15 eV, a Γ-centred 3×3 mesh, and the Coulomb kernel cut off across the vacuum. The PAW files are Ti_sv, Si_GW, C, S_GW and H. Each energy is the difference of two self-consistent total energies, with and without the hole (ΔSCF). The hole is spherical and has no spin, and the rest of the core is frozen. The runs have no spin. The electron goes to the Fermi level. Our own classical correction, for a charge and its mirror image with the calculated dipole, takes out the repulsion of the hole's periodic images. Charges are Bader's, from critic2, and count the hole's own. They're only a rough guide to a shift, since a hole makes its atom's basin swell, and the border between two atoms of one element moves easily. So a species' gain of Bader electrons overstates what the hole draws from the slab, most of all where its atom is bonded to the surface. A bond here is a distance within about 0.4 Å of the sum of two covalent radii.", "scale": "The calculation gives only differences, so each functional is made to match one measured line of each element, which no shift depends on: S 2p3/2 at 170.2 eV in H2S gas (as given by Jolly, 1980); C 1s at 290.84 eV in CH4 gas (as given by Wang and Chong, 2025); Ti 2p3/2 at 453.8 eV from the Fermi level in titanium (as given by the X-Ray Data Booklet); Si 2p3/2 at 107.1 eV in SiH4 gas (our estimate from the 107.3 eV that Ozaki et al., 2016 give for Si 2p, which we take for the doublet's centre).", "known_errors": "Our lab check was on faces of metals, clean and with atoms or small molecules. r²SCAN missed 19 measured shifts of the substrate's own top atoms by 0.07 eV on average, or 20% of their mean size (RPBE by 0.06 eV and PBEsol by 0.06 eV), and by 0.1 at most, and had the right sign in 15 of the 15 of 0.2 eV or more. It missed 34 binding energies by 0.20 eV on average, or 0.05% (RPBE by 0.26 eV and PBEsol by 0.27 eV), and by 0.7 at most. In a change of those from one species or surface to another it missed by 0.29 eV, or 23% of the changes' mean size. That met our own marks. It had no case like this one, with such a species on this sort of substrate, so these values' errors may be larger. The scale of Ti is set in a metallic crystal, and carries over to other materials less well. On such scales r²SCAN's binding energies of gases were off from measurements by -0.1 to +0.1 eV for Sn, -1.2 to -0.3 eV for Ti, -1.1 to -0.3 eV for Cr, +0.3 to +0.4 eV for Fe and +0.2 to +0.9 eV for Co (at most 0.3%), and no other element was tested. A distance between such a line and another element's has that error too, and shifts between like compounds should be surer. On the molecules by which we chose the PAW files, r²SCAN's shifts differed on average from those of all-electron PySCF, whose whole core relaxes, by 0.29 eV for S (6%; 6 molecules; 0.05 eV in the final-state part alone), 0.05 eV for C (1%; 10 molecules; 0.03 eV in the final-state part alone), 0.09 eV for Ti (3%; 3 molecules; 0.10 eV in the final-state part alone) and 0.18 eV for Si (7%; 6 molecules; 0.11 eV in the final-state part alone). In tests on Al, Cu or Ru, a line moved by 0.02 eV on average and 0.07 at most with the holes twice as far apart, at the same coverage (6 holes, in PBEsol); by 0.01 eV on average and 0.02 at most with a finer k-mesh (6 holes, in PBEsol); by 0.04 eV on average and 0.14 at most with a cutoff of 600 eV and exact projectors (6 holes, in r²SCAN). At the top of a tall species the holes' distance moved one by 0.11 eV. No thicker slab of a metal was tested. No shift of a surface species from a free molecule was checked against measurements, and such a one also has the error of the face's vacuum level. The lines are for this coverage, and include the field of the species in the other cells. In three PBEsol tests outside metals, a quarter of the coverage moved a line by 0.14 to 0.37 eV, or 14 to 27% of the species' change to the vacuum level. A line also depends on its structure: bonds 0.02 Å shorter moved one molecule's Hf 4f by 0.22 eV.", "substrate": {"about": "Its own lines are of a hole in a supercell of 108 atoms of the bulk crystal, at the slab's calculated lattice. The scales' crystals have lattices of their own, so even a pure metal's line can differ a little from the one that sets its scale.", "binding_energy_eV": {"Ti 2p3/2": {"r²SCAN": 453.35, "RPBE": 453.39, "PBEsol": 453.36}, "Si 2p3/2": {"r²SCAN": 98.97, "RPBE": 99.08, "PBEsol": 99.16}}, "clean_face's_work_function_eV": {"r²SCAN": 3.76, "RPBE": 3.66, "PBEsol": 3.84}, "work_function_with_the_species_in_r²SCAN_eV": 3.32}, "lines": [{"line": "S 2p3/2", "atom": "S1", "which_is": "S in EtSH, bonded to H and C, and to Ti of the surface", "atoms_like_it_with_itself": 1, "bond_lengths_ang": {"H": [1.35], "C": [1.84], "surface Ti": [2.56]}, "height_over_the_clean_face's_outermost_heavy_atom_ang": 2.6, "binding_energy_eV": {"r²SCAN": 163.95, "RPBE": 163.88, "PBEsol": 163.88}, "shifts": [{"from": "free EtSH's S bonded to H and C", "eV": {"r²SCAN": -1.46, "RPBE": -1.62, "PBEsol": -1.5}, "initial-state_part_in_r²SCAN_eV": 1.4, "final-state_part_in_r²SCAN_eV": -2.86}], "in_r²SCAN": {"bader_charge_without_and_with_the_hole_e": [-0.11, -0.21], "species'_gain_of_bader_electrons_with_the_hole": 0.66, "correction_for_the_hole's_images_already_included_eV": -0.01}}, {"line": "C 1s", "atom": "C2", "which_is": "C in EtSH, bonded to 2 H, C and S", "atoms_like_it_with_itself": 1, "bond_lengths_ang": {"H": [1.09, 1.09], "C": [1.52], "S": [1.84]}, "height_over_the_clean_face's_outermost_heavy_atom_ang": 3.3, "binding_energy_eV": {"r²SCAN": 285.77, "RPBE": 285.69, "PBEsol": 285.69}, "shifts": [{"from": "free EtSH's C bonded to 2 H, C and S", "eV": {"r²SCAN": -2.01, "RPBE": -2.11, "PBEsol": -2.05}, "initial-state_part_in_r²SCAN_eV": 0.66, "final-state_part_in_r²SCAN_eV": -2.67}], "in_r²SCAN": {"bader_charge_without_and_with_the_hole_e": [-0.09, -1.07], "species'_gain_of_bader_electrons_with_the_hole": 0.63, "correction_for_the_hole's_images_already_included_eV": -0.04}}, {"line": "C 1s", "atom": "C3", "which_is": "C in EtSH, bonded to 3 H and C", "atoms_like_it_with_itself": 1, "bond_lengths_ang": {"H": [1.09, 1.09, 1.09], "C": [1.52]}, "height_over_the_clean_face's_outermost_heavy_atom_ang": 4.8, "doubt": "With a hole in every cell the work function is under 2 eV, so the species probably draws too many electrons. In one such test, putting the holes twice as far apart cut those by 30%, and the line by 0.11 eV. The hole draws much of an electron from the slab, although it lies over 4 Å above the surface. That state may be weak in a spectrum, whose main line would then lie higher.", "binding_energy_eV": {"r²SCAN": 286.33, "RPBE": 286.19, "PBEsol": 286.16}, "shifts": [{"from": "free EtSH's C bonded to 3 H and C", "eV": {"r²SCAN": -0.81, "RPBE": -1.0, "PBEsol": -0.91}, "initial-state_part_in_r²SCAN_eV": 0.67, "final-state_part_in_r²SCAN_eV": -1.48}], "in_r²SCAN": {"bader_charge_without_and_with_the_hole_e": [0.01, -1.14], "species'_gain_of_bader_electrons_with_the_hole": 0.55, "correction_for_the_hole's_images_already_included_eV": -0.1}}, {"line": "Ti 2p3/2", "atom": "Ti4", "which_is": "surface Ti bonded to 8 Si, and to S of the species", "atoms_like_it_with_itself": 1, "bond_lengths_ang": {"Si": "2.56 to 2.88", "species S": [2.56]}, "height_over_the_clean_face's_outermost_heavy_atom_ang": 0.0, "binding_energy_eV": {"r²SCAN": 453.86, "RPBE": 453.86, "PBEsol": 453.83}, "shifts": [{"from": "the substrate's own line", "eV": {"r²SCAN": 0.51, "RPBE": 0.47, "PBEsol": 0.47}, "initial-state_part_in_r²SCAN_eV": 0.84, "final-state_part_in_r²SCAN_eV": -0.33}], "in_r²SCAN": {"bader_charge_without_and_with_the_hole_e": [1.27, 0.87], "correction_for_the_hole's_images_already_included_eV": 0.0}}], "agreement_of_the_functionals": {"shifts_whose_sign_they_agree_on": 4, "shifts_whose_sign_they_disagree_on": 0, "their_mean_span": "0.12 eV, or 10% of the shifts' mean size"}, "clean_face's_top_atoms'_binding_energies_in_r²SCAN_eV": ["Ti bonded to 8 Si, 0.1 Å deep: 453.74", "Ti bonded to 10 Si, 2.2 Å deep: 453.35", "Ti bonded to 10 Si, 2.1 Å deep: 453.68"], "structure": {"about": "In Å, with z along the outward normal. The atoms with lines are numbered, and the rest of the species and the slab's nearest atoms follow.", "cell_ang": [[12.547, 0.0, 0.0], [-1.763, 12.492, 0.0], [0.0, 0.0, 22.0]], "atoms": ["S1 0.00 0.00 0.00", "C2 -1.62 -0.40 0.76", "C3 -1.61 -0.22 2.26", "Ti4 -0.09 0.03 -2.56", "H -2.58 -0.50 2.68", "H -0.85 -0.84 2.73", "H -1.42 0.82 2.54", "H -1.80 -1.44 0.47", "H -2.38 0.22 0.27", "H -0.02 1.32 0.28", "Si -0.50 1.34 -4.72", "Si 0.78 -2.42 -2.65", "Si 0.44 -1.27 -4.76", "Si 1.81 1.98 -2.59", "Si -2.79 0.74 -2.67", "Si 2.71 -0.42 -2.60", "Si -0.93 2.75 -2.55", "Si -1.74 -2.33 -2.65", "Ti -2.26 -0.79 -4.69", "Ti 2.23 0.77 -4.79"]}, "run_times": ["the ground state of a slab in VASP, in PBEsol and then RPBE and then r²SCAN (105 atoms): 2,258 s on 16 vCPUs (AMD EPYC).", "a core hole of a slab in VASP, in PBEsol and then RPBE and then r²SCAN, 4 runs (105 atoms): 2,946 to 4,516 s each on 16 vCPUs (AMD EPYC, Intel Xeon)."]}